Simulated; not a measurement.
{"formula": "Nd2Te3", "space_group": "Pnma", "property": "surface energy and band edges", "of": {"face": "(0 0 1)", "termination": "half a plane of Nd, with Te at 0.67 Å beneath it as cut"}, "method": {"name": "r²SCAN+rVV10 on a slab, with HSE06 for the band edges that are marked so", "program": "our DFT code", "known_error": "In our tests on ten faces, ionisation energies were on average 0.4 eV off in HSE06 and 0.8 in r²SCAN, and up to 1.1 and 1.7 too low (MgO), and seven faces' affinities 0.3 and 0.4 eV off on average, and up to 0.9 and 1.2; the surface energy is untested."}, "notes": ["The band edges are the crystal's own, and leave out the face's states in the gap.", "The cut leaves half of one plane on each side, and a face that ends in a whole plane can have very different values.", "The cut breaks 14.8 Nd–Te (3.19 to 3.30 Å) bonds per nm², for the two new faces together.", "The band edges leave out the 4f levels of Nd, which may really lie in the gap and set the ionisation energy or the affinity.", "Spin–orbit coupling is left out, which can narrow the gap, and move a band edge by tenths of an eV if that has Te character.", "The slab is bare and stoichiometric. A learned potential (PET-OMat) chose its cut and starting positions, from which r²SCAN+rVV10 relaxed it, with its middle held. A reconstruction may have been missed.", "The remaining notes are on the crystal's structure and ground state.", "Nd is calculated as trivalent, with its 4f electrons held in the core, so their moment and levels are left out. Its PAW file is pslibrary's, regenerated with an added f projector that was set by agreement with VASP.", "Without spin–orbit coupling, a narrow gap in r²SCAN+rVV10 of a compound of Sb, Te, Hg or Tl can be too wide as well as too narrow."], "caution": "The crystal's structure or ground state is in some doubt; see the notes after the results.", "values": {"surface_energy_J_per_m2": 0.74, "ionisation_energy_eV": 4.38, "electron_affinity_eV": 4.24, "ionisation_energy_hse06_eV": 4.48, "electron_affinity_hse06_eV": 4.11, "filled_surface_states_above_valence_top_eV": 0.18, "tensile_surface_stress_averaged_over_directions_N_per_m": 0.3, "outer_atoms_move_out_from_slab_middle_A": {"Nd": -0.75}}, "structure": {"cell": {"a": 12.294, "b": 4.411, "c": 11.982}, "sites": [["Nd", "4c", 0.0166, 0.25, 0.1874], ["Nd", "4c", 0.1961, 0.25, 0.4985], ["Te", "4c", 0.1193, 0.25, 0.9428], ["Te", "4c", 0.2748, 0.25, 0.1982], ["Te", "4c", 0.4569, 0.25, 0.8764]], "relaxed_in": "r²SCAN+rVV10", "starting_structure": "a measured one from the Crystallography Open Database", "slab": {"atoms": 40, "thickness_A": 24.0, "surface_cell": {"a": 4.41, "b": 12.29, "gamma": 90.0}}}, "ground_state": {"method": "r²SCAN+rVV10", "program": "our DFT code", "energy_above_hull_meV_per_atom": 0, "magnetic_order_without_4f_moments": "none"}, "notes_on_the_results": {"notes": ["The remaining notes are on the crystal's structure and ground state.", "Learned potentials relaxed some other structures of this formula and put them higher, and DFT didn't calculate them, so one may still be lower.", "A further run in VASP shows that spin–orbit coupling may open, close or invert a gap in the ground state."]}, "run_times": {"this_property": ["The learned potential PET-OMat, first guess at the structure, which DFT may not use (20 atoms): 14 s on 4 vCPUs (Intel Xeon).", "The learned potential PET-OMat, screening and relaxations of candidate slabs, 4 runs (at most 128 atoms): from 58 s (1 face) to 4.8 min (13 faces) on 16 vCPUs (AMD EPYC), summing to 7.9 min.", "Our DFT code, r²SCAN+rVV10 relaxation in a fixed cell, 8 runs (10 k-points, cell with vacuum): from 26 s (20 atoms, 5 steps) to 80 s (40 atoms, 5 steps) on 16 vCPUs, summing to 7.0 min.", "Our DFT code, r²SCAN+rVV10 single point, 13 runs: from 7 s (20 atoms, 63 k-points) to 74 s (60 atoms, 14 k-points, cell with vacuum) on 16 vCPUs, summing to 6.3 min.", "Our DFT code, r²SCAN+rVV10 single point, 2 runs (20 atoms, 8 k-points, cell with vacuum): 30 to 35 s each on 4 vCPUs (Intel Xeon).", "Our DFT code, r²SCAN+rVV10 single point with band energies, 4 runs (bands at 21 k-points, cell with vacuum): from 44 s (40 atoms, 21 k-points) to 2.4 min (60 atoms, 14 k-points) on 16 vCPUs (AMD EPYC), summing to 6.3 min.", "Our DFT code, r²SCAN+rVV10 single point with band energies (20 atoms, 32 k-points, bands at 1 k-point): 43 s on 4 vCPUs (Intel Xeon).", "Our DFT code, HSE06 single point, 3 runs: from 2.3 min (20 atoms, 20 k-points) to 63 min (40 atoms, 4 k-points, cell with vacuum) on 32 vCPUs (Intel Xeon), summing to 2.1 h.", "Our DFT code, HSE06 single point, 2 runs (20 atoms, 8 k-points, cell with vacuum): 7.4 to 8.0 min each on 16 vCPUs (AMD EPYC).", "Our DFT code, HSE06 single point with band energies, 2 runs (20 atoms, 20 k-points, bands at 5 k-points): 5.0 to 7.1 min each on 32 vCPUs (AMD EPYC).", "Together these used 84 vCPU-hours.", "These runs were for 4 cuts of its faces together."]}}